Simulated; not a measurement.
{"formula": "Ba8Rh3S", "space_group": "R-3m", "property": "a calculation that gave no result", "of": {"calculation": "magnetocrystalline anisotropy", "settings": {"functional": "r2SCAN", "self-consistent": false}}, "method": {"name": "magnetocrystalline anisotropy, for the crystal as relaxed in r²SCAN+rVV10", "program": "dft"}, "notes": ["The remaining notes are on the crystal's structure and ground state.", "r²SCAN+rVV10 can give a metal moments that are too large, or that the real one lacks, and can choose the wrong order."], "structure": {"cell": {"a": 9.02, "c": 21.919}, "sites": [["Ba", "6c", 0, 0, 0.2443], ["Ba", "18h", 0.1616, 0.8384, 0.0938], ["Rh", "9d", 0.5, 0, 0.5], ["S", "3b", 0, 0, 0.5]], "relaxed_in": "r²SCAN+rVV10", "starting_structure": "a calculated one from the Alexandria database"}, "ground_state": {"method": "r²SCAN+rVV10", "program": "dft", "energy_above_hull_meV_per_atom": 39, "magnetic_order": "ferromagnetic", "kind_of_order_is_decided_in_this_method": false}, "notes_on_the_results": {"notes": ["The anisotropy is not settled, since the spins' response to spin–orbit coupling could not be solved."]}, "run_times": {"this_calculation": ["r²SCAN single point with force-theorem magnetic anisotropy, stopped by an error (12 atoms, 80 k-points, spin-polarised): 30 s on 16 vCPUs (AMD EPYC)."]}}